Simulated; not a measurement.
{"formula": "CuScTe2", "space_group": "R3m", "property": "dielectric response", "method": {"name": "r²SCAN perturbation theory for the field, and r²SCAN+rVV10 finite displacements for the vibrations, at 0 K", "program": "dft", "known_error": "In our tests against measurements, in r²SCAN, electronic permittivities over 5, in transition metals' compounds, were typically 16% too high (12 crystals), and static ones under 20 in those compounds were 13% off (10, mostly measured at room temperature)."}, "notes": ["Our six compounds of Cu had electronic permittivities 15 to 38% too high.", "The indices and the reflectance, at normal incidence, hold well below the gap and above the vibrations, and the polarisability is by Clausius and Mossotti's relation. A single permittivity is a mean over directions, and the single index and the reflectance follow from the mean electronic permittivity. The principal indices are listed lowest first, and the birefringence is their spread.", "Tensors have x along a and y in the plane of a and b, and a Born tensor is that of the atom at its site's listed position, with a row for each direction of the field. An element's sites are numbered in the structure's order.", "The listed frequencies are harmonic, at Γ and transverse, with each degenerate set given once. Stability away from Γ wasn't calculated.", "The static permittivity is for a cell that keeps its shape, so it leaves out any part from a piezoelectric strain.", "The remaining notes are on the crystal's structure and ground state.", "r²SCAN+rVV10 puts Cu's and Ag's filled d levels too high, so such a compound's gap is typically 0.6 to 1.1 eV too narrow, and can close.", "With spin–orbit coupling a gap in r²SCAN+rVV10 is usually too narrow, so it needn't be nearer the real one than the gap without."], "caution": "Some of these results are doubtful; see the notes after them.", "structure": {"cell": {"a": 4.172, "c": 20.705}, "sites": [["Cu", "3a", 0, 0, 0], ["Sc", "3a", 0, 0, 0.135], ["Te", "3a", 0, 0, 0.3793], ["Te", "3a", 0, 0, 0.8772]], "relaxed_in": "r²SCAN+rVV10", "starting_structure": "a guess, made by putting other elements into another crystal's structure, and relaxing or resizing it with learned potentials"}, "values": {"static_permittivity": 19.9, "electronic_permittivity": 12.8, "ionic_permittivity": 7.06, "refractive_index": 3.58, "principal_refractive_indices": [3.433, 3.655, 3.655], "birefringence": 0.223, "reflectance_below_the_gap": 0.318, "electronic_polarisability_Å3_per_formula_unit": 19.8, "static_permittivity_tensor": [[22.9, 0, 0], [0, 22.9, 0], [0, 0, 13.9]], "electronic_permittivity_tensor": [[13.4, 0, 0], [0, 13.4, 0], [0, 0, 11.8]], "born_charges_e": [{"site": "Cu", "mean": 0.94}, {"site": "Sc", "mean": 3.79, "tensor": [[4.39, 0, 0], [0, 4.39, 0], [0, 0, 2.59]]}, {"site": "Te1", "mean": -2.42, "tensor": [[-2.8, 0, 0], [0, -2.8, 0], [0, 0, -1.65]]}, {"site": "Te2", "mean": -2.31, "tensor": [[-2.52, 0, 0], [0, -2.52, 0], [0, 0, -1.87]]}], "infrared_active_frequencies_cm-1": [68, 125, 154, 172, 185, 264], "permittivity_that_each_adds": [0.52, 0.18, 0.01, 5.83, 0.14, 0.37], "other_optical_frequencies_cm-1": [], "highest_polar_longitudinal_frequency_cm-1": 277}, "ground_state": {"method": "r²SCAN+rVV10", "program": "dft", "energy_above_hull_meV_per_atom": 8, "magnetic_order": "none"}, "notes_on_the_results": {"notes": ["The least direct gap is only 0.81 eV in r²SCAN+rVV10, whose gaps are usually too narrow, so the electronic permittivity and the figures that grow with it may be too large. In our tests r²SCAN's ε∞ was 7% above measurement in GaAs, but 29% in Cu₂O, whose band edge has d states.", "Of the 7.06 that the ions add to the mean permittivity, 5.83 comes from the vibration at 172 cm⁻¹ (kinetic energy 71% Sc and 23% Te). The lowest vibration that adds 0.1 or more is at 68 cm⁻¹ (66% Te and 26% Cu), and adds 0.52. The polar vibrations' mean frequency, weighted by what each adds and taken over inverse squares, is 146 cm⁻¹.", "The lowest optical vibration's kinetic energy is 66% Te and 26% Cu, and the highest one's 86% Sc.", "Spin–orbit coupling closes the gap in r²SCAN+rVV10, so these values, which leave it out, may be far off.", "With so narrow a gap the electronic permittivity can be far off.", "The remaining notes are on the crystal's structure and ground state.", "Spin–orbit coupling takes the ground state's density of states at the Fermi level from 0.00 to 0.05 per eV per atom."]}, "run_times": {"this_property": ["r²SCAN+rVV10 finite-difference Γ-point phonons with their ground state (4 atoms, 256 k-points): 21 s on 16 vCPUs (AMD EPYC).", "r²SCAN DFPT permittivity and Born charges with their ground state (4 atoms, 256 k-points, 1,372-point k-mesh for the density and further k-points of its own for the field's response): 1.7 min on 4 vCPUs (AMD EPYC).", "Together these used 12 vCPU-minutes."]}}